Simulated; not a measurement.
{"formula": "Ti3Cr2Ga6", "space_group": "Pmmn", "property": "band gap", "method": {"name": "HSE06, without phonons or spin–orbit coupling", "program": "dft", "known_error": "In our tests HSE06 closed several narrow gaps, of up to 0.3 eV, and an optical one of 0.75 eV. A zero can also be false where the real crystal has a lower symmetry."}, "notes": ["The remaining notes are on the crystal's structure and ground state.", "r²SCAN puts the magnetic metals Cr, Fe and Co too low in energy beside many of their compounds, so one that has been made can seem unstable, most of all where that element is among its competing phases.", "r²SCAN can give a metal moments that are too large, or that the real one lacks, and can choose the wrong order."], "values": {"band_gap_eV": 0.0}, "structure": {"origin_choice": 2, "cell": {"a": 5.247, "b": 8.538, "c": 7.566}, "sites": [["Ti", "2a", 0.25, 0.25, 0.2223], ["Ti", "4e", 0.25, 0.526, 0.6427], ["Cr", "4c", 0, 0, 0], ["Ga", "2a", 0.25, 0.25, 0.8667], ["Ga", "2b", 0.25, 0.75, 0.9054], ["Ga", "4e", 0.25, 0.5502, 0.2825], ["Ga", "4f", 0.0079, 0.25, 0.5332]], "relaxed_in": "r²SCAN", "starting_structure": "a guess, made by putting other elements into a known structure and scaling its cell"}, "ground_state": {"method": "r²SCAN", "program": "dft", "energy_above_hull_meV_per_atom": 32, "band_gap_eV": 0.0, "magnetic_order": "antiferromagnetic"}, "run_times": {"this_property": ["HSE06 single point with band energies (22 atoms, 54 k-points, bands at 15 k-points, spin-polarised): 2.9 min on 32 vCPUs (Intel Xeon).", "HSE06 single point (22 atoms, 54 k-points, spin-polarised): 14 min on 16 vCPUs (Intel Xeon).", "Together these used 5.4 vCPU-hours."]}}